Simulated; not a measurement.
{"subject": "Diffusion of one W adatom on Al(111) with Ge in a quarter of its top layer", "series": ["Adatoms on Al(111) with Ge in a quarter of its top layer, in which the adatom changes", "W adatoms on Al(111), with a solute in a quarter of its top layer, in which the solute changes"], "substrate": "The cell has Al₆₀Ge₄ and one adatom, in 11.28 × 11.28 Å at 60°, and is 22.4 Å high. It was cut from the fcc crystal (a = 3.990 Å in r²SCAN+rVV10), with close-packed rows along x, and its lowest 32 atoms are held. The added element's arrangement is a chosen model, p(2×2), and wasn't compared with others, such as mixed, clustered or misfitted ones. The clean slab was relaxed in each semilocal method, also from one random shake, which found nothing lower by over 0.02 eV. No other reconstruction was tried, whatever the real face does.", "method": {"r²SCAN+rVV10": "Plane-wave PAW in the DFT code, with a cutoff of 450 eV (the middle of a smooth one), 3 × 3 k-points centred on Γ, Gaussian smearing of 0.15 eV extrapolated to zero, and a dipole correction. Spin is collinear, with a free moment. Each site and saddle is converged to 0.03 eV/Å on DFT's own forces, and each saddle's DFT curvature along its path is negative or nearly zero, unless a doubt says otherwise. Forces had an SCF tolerance of 1e-6 eV an atom, which is looser than the default. Each energy had the default, and the program's search for lower electronic states.", "PBEsol": "Converged in the same way at its own lattice constant (+0.6%), with a cutoff of 420 eV. Its points began at r²SCAN+rVV10's, and it had no search of its own for other sites or paths.", "RPBE": "Converged in the same way at its own lattice constant (+1.9%), with a cutoff of 420 eV. r²SCAN+rVV10's points didn't give its barriers, so it had a search of its own, from those paths.", "search": "The learned potential PET-MAD-S v1.6.0, corrected to this case's 51 r²SCAN+rVV10 points, proposed the structures. From 9 unlike places it found 4 sites and traced 6 paths between sites, and 5 exchanges with one surface atom, of which DFT followed the lowest if it came within about 0.6 eV of the hops. Every energy here is DFT's, but which sites a saddle joins, and the stability of each point in other directions, rest on that corrected potential.", "left_out": "The energies have no zero-point or thermal part, and no spin–orbit coupling. The cell is neutral, and the surface has no defects but those named."}, "known_errors": ["No measurement on a strained, capped, alloyed or partly covered metal was compared. Against 87 measured barriers on flat faces, mostly of metals, r²SCAN+rVV10's median error is 26% (0.08 eV), more often too high than too low, which misses our mark of 20%. Between cases that share an adatom or a substrate and differ by over 0.1 eV, it has the right order in 169 of 186 pairs, with a mean error of 47% of the mean difference. The measurements have errors too, and those of different laboratories sometimes differ severalfold. On the 67 that all three have, the median errors are 25% in r²SCAN+rVV10, 26% in PBEsol and 19% in RPBE.", "Against 26 measured adsorption energies of metal atoms, nearly all on metals, r²SCAN+rVV10's median error is 26% (0.53 eV; always guessing the measured median gives 15%), and it binds too strongly in 21. That misses our mark of 10%.", "A harder search from other starts, begun on another potential, was made for 24 random cases of this sort. It changed none of 31 barriers by over 0.03 eV, and 2 more had a value in only one of the searches. Rearranged structures are only met by chance, and it met one over 0.1 eV below the usual search's lowest in 1 of those cases. In one its lowest site was 1.6 eV (20%) higher.", "In 15 random cases on flat metals, two more layers with a finer k-mesh and more vacuum changed barriers by a mean of 0.01 eV (2% of their mean size) and at most 0.03 eV, and adsorption energies by a mean of 0.04 eV (1% or less of their mean size) and at most 0.14 eV. In 1 case the larger cell gave no barrier. In one more the two cells' lowest sites were unlike structures, 2.8 eV apart.", "In 11 random cases on flat metals, a wider cell changed barriers by a mean of 0.01 eV (3% of their mean size) and at most 0.07 eV, and adsorption energies by a mean of 0.04 eV (1% of their mean size) and at most 0.11 eV. In one more the two cells' lowest sites were unlike structures, 1.1 eV apart."], "meanings": "An adsorption energy is from the clean slab and the free atom, and is negative where the atom binds. A barrier for hopping is the highest saddle on the lowest route that was found from the adatom's lowest site to a copy of it, less that site's energy. A structure counts as rearranged, and not as a site, if an atom of the slab has left its place, or if the adatom lies over 2 Å below where it would touch the slab from above (by covalent radii). In an exchange the adatom takes a surface atom's place, and that atom becomes the adatom. Its barrier also counts from the lowest site.", "doubts": ["Some of these results are doubtful; see the notes after them."], "energies_eV": {"barrier for hopping, in the easiest direction": {"r²SCAN+rVV10": 0.372, "PBEsol": 0.54}, "barrier for exchange with a surface atom": {"r²SCAN+rVV10": 0.029, "PBEsol": 0.016}, "adsorption energy": {"r²SCAN+rVV10": -4.054, "PBEsol": -5.202, "RPBE": -3.922}, "energy after an exchange, from the adatom's lowest site": {"r²SCAN+rVV10": -3.793}, "adsorption energy in the rearranged structure": {"r²SCAN+rVV10": -7.847}}, "not_found": ["RPBE has no barrier for hopping in the easiest direction, as the paths that were tried lead down into a rearranged structure."], "agreement_between_methods": ["The barrier for hopping spans 0.168 eV among these 2 methods, or 37% of their mean size.", "The adsorption energy spans 1.280 eV among these 3 methods, or 29% of their mean size.", "Of the easiest hop and exchange, exchange is lower in r²SCAN+rVV10 and PBEsol.", "They agree on the sign of each energy that more than one of them gives."], "routes_in_r²SCAN+rVV10": {"barrier for hopping, in the easiest direction": "Routes of this height span the whole plane. On the corrected potential one of them has 3 moves, of 1.1, 1.1 and 3.8 Å, and advances by (2.8, 4.9) Å. At its highest saddle it is mostly the surface's atoms that move.", "barrier for exchange with a surface atom": "On the corrected potential the Al atom that is pushed out ends 4.5 Å from where the adatom was."}, "sites_and_saddles_in_r²SCAN+rVV10": {"lowest site": {"place": "0.5 Å from an hcp hollow (above an atom of the second layer)", "nearest_neighbours_A": "1 Ge at 2.38, 2 Al at 2.51, 2 Al at 2.82", "height_over_the_clean_slab's_outermost_atom_A": 1.35, "most_displaced_atom_of_the_slab": "Ge, by 0.69 Å", "adatom's_Hirshfeld_moment_muB": 1.26, "cell's_moment_muB": 1.38, "change_in_the_work_function_eV": -0.1, "atoms_around_the_adatom_A": "W 0.00 0.00 0.00; Ge 1.47 0.85 -1.67; Al -0.69 -2.03 -1.30; Al -2.10 0.42 -1.30; Al -0.46 2.58 -1.03; Al 2.01 -1.69 -1.03; Al -0.48 -0.27 -3.59"}, "saddle of the hop": {"energy_over_the_lowest_site_eV": 0.372, "nearest_neighbours_A": "1 Ge at 2.43, 1 Al at 2.46, 1 Al at 2.48, 1 Al at 2.64", "height_over_the_clean_slab's_outermost_atom_A": 1.79, "most_displaced_atom_of_the_slab": "Ge, by 1.63 Å, with its neighbours 1 W at 2.43 Å", "adatom's_Hirshfeld_moment_muB": 1.39, "cell's_moment_muB": 1.57, "change_in_the_work_function_eV": -0.12, "adatom's_rough_share_of_the_motion_along_the_path": 0.17, "atoms_around_the_adatom_A": "W 0.00 0.00 0.00; Ge 1.56 1.81 -0.42; Al 1.08 -1.17 -1.88; Al -0.71 1.53 -1.81; Al -1.84 -1.03 -1.58; Ge -0.52 -3.59 -1.83; Ge -3.51 1.36 -1.83"}, "saddle of the exchange": {"energy_over_the_lowest_site_eV": 0.029, "nearest_neighbours_A": "1 Ge at 2.37, 2 Al at 2.48, 2 Al at 2.80", "height_over_the_clean_slab's_outermost_atom_A": 1.23, "most_displaced_atom_of_the_slab": "Ge, by 0.76 Å", "adatom's_Hirshfeld_moment_muB": 1.09, "cell's_moment_muB": 1.2, "change_in_the_work_function_eV": -0.14, "adatom's_rough_share_of_the_motion_along_the_path": 0.08, "atoms_around_the_adatom_A": "W 0.00 0.00 0.00; Ge 1.57 0.90 -1.53; Al -0.70 -2.11 -1.08; Al -2.18 0.45 -1.09; Al 2.00 -1.69 -0.98; Al -0.46 2.58 -0.98; Al -0.42 -0.25 -3.14"}, "end of the exchange": {"energy_over_the_lowest_site_eV": -3.793, "nearest_neighbours_A": "1 Ge at 2.57, 1 Al at 2.60, 2 Al at 2.66, 1 Al at 2.67, 1 Al at 2.73, 1 Al at 2.75, 1 Al at 2.76, 1 Al at 2.79", "height_over_the_clean_slab's_outermost_atom_A": -0.28, "most_displaced_atom_of_the_slab": "Al, by 2.55 Å, with its neighbours 1 Ge at 2.49, 1 W at 2.66, 1 Al at 2.67, 1 Al at 2.70 Å", "place": "in the place of the atom that it pushed out", "adatom's_Hirshfeld_moment_muB": 0.0, "change_in_the_work_function_eV": 0.21, "atoms_around_the_adatom_A": "W 0.00 0.00 0.00; Ge -1.27 -2.05 0.89; Al -1.36 -0.80 -2.06; Al 1.46 -0.75 -2.09; Al 1.36 2.28 0.26; Al 0.05 1.66 -2.09; Al 1.39 -2.34 0.20; Al -2.74 0.06 0.20; Al -1.34 2.40 0.21; Al 2.78 0.02 0.20; Al 0.08 -3.22 -2.08; Al -2.76 1.70 -2.10; Al 2.94 1.73 -2.06"}, "other site 1": {"energy_over_the_lowest_site_eV": 0.259, "place": "0.6 Å from an fcc hollow (above no atom of the second layer)", "nearest_neighbours_A": "1 Ge at 2.37, 2 Al at 2.55, 2 Al at 2.82", "height_over_the_clean_slab's_outermost_atom_A": 1.45, "most_displaced_atom_of_the_slab": "Ge, by 0.59 Å", "adatom's_Hirshfeld_moment_muB": 1.55, "cell's_moment_muB": 1.72, "change_in_the_work_function_eV": -0.1, "atoms_around_the_adatom_A": "W 0.00 0.00 0.00; Ge 1.26 -0.74 -1.87; Al -0.78 2.01 -1.35; Al -2.14 -0.33 -1.35; Al 1.95 1.74 -1.05; Al -0.54 -2.57 -1.04; Al 0.87 1.14 -3.78; Al -0.56 -1.34 -3.78; Al 3.85 -0.56 -1.44; Al 2.40 -3.07 -1.44"}}, "in_the_other_searches": {"RPBE": {"lowest site": {"nearest_neighbours_A": "1 Ge at 2.41, 2 Al at 2.53, 2 Al at 2.82", "size_of_the_adatom's_moment_muB": 0.54}}}, "clean_surface": {"work_function_eV": {"r²SCAN+rVV10": 4.2, "PBEsol": 4.16, "RPBE": 4.0}}, "free_atom": {"moment_muB": {"r²SCAN+rVV10": 6.0, "PBEsol": 6.0, "RPBE": 6.0}, "note": "Each is that method's lowest state, while the real atom has 4 unpaired electrons (by ASE's table)."}, "notes_on_the_results": {"doubts": ["The search met a structure in which the atom has gone beneath the surface, or displaced or reacted with its atoms, and which is 3.79 eV lower in r²SCAN+rVV10 and 3.46 eV lower in RPBE. So any barriers are those of a metastable adatom. In r²SCAN+rVV10 that structure is the exchange's end.", "In r²SCAN+rVV10 a path between sites that is lower than the hop leads down into a rearranged structure, on the corrected potential. It wasn't counted as a hop, so the atom may well sink or react before it hops, and no rates are given.", "The methods give the adatom unlike spins at its lowest site, with 1.3 μB in r²SCAN+rVV10, 0.0 μB in PBEsol and 0.5 μB in RPBE."]}, "run_times": ["r²SCAN+rVV10 relaxation of a bulk metal in the DFT code (1 atoms): 7 s on 8 vCPUs (AMD EPYC).", "r²SCAN+rVV10 relaxation of a clean slab (64 atoms): 89 s on 16 vCPUs (AMD EPYC).", "search for sites and paths on the learned potential PET-MAD-S v1.6.0 (65 atoms): 1,285 s on 8 vCPUs (Intel Xeon).", "r²SCAN+rVV10 single points that steer the search in the DFT code, 17 runs (65 atoms): 52 to 205 s each on 16 vCPUs (AMD EPYC, AMD EPYC 9755, Intel Xeon, Intel Xeon 6975P-C).", "search for sites and paths on the learned potential PET-MAD-S v1.6.0, corrected to the DFT points so far (65 atoms): 765 s on 16 vCPUs (Intel Xeon).", "search for sites and paths on the learned potential PET-MAD-S v1.6.0, corrected to the DFT points so far, 5 runs (65 atoms): 757 to 2,125 s each on 8 vCPUs (AMD EPYC).", "r²SCAN+rVV10 points that settle a minimum, and its search for lower states, in the DFT code, 4 runs (65 atoms): 197 to 702 s each on 16 vCPUs (AMD EPYC, Intel Xeon).", "r²SCAN+rVV10 points that settle a saddle, and its search for lower states, in the DFT code, 3 runs (65 atoms): 260 to 298 s each on 16 vCPUs (AMD EPYC, Intel Xeon).", "r²SCAN+rVV10 single point of a clean slab, with the search for lower states, in the DFT code (64 atoms): 158 s on 16 vCPUs (AMD EPYC).", "r²SCAN+rVV10 states of a free atom in the DFT code (1 atoms): 31 s on 8 vCPUs (AMD EPYC).", "PBEsol relaxation of a bulk metal in the DFT code (1 atoms): 5 s on 8 vCPUs (AMD EPYC).", "PBEsol relaxation of a clean slab, 2 runs (64 atoms): 20 to 124 s each on 16 vCPUs (AMD EPYC, Intel Xeon).", "PBEsol single point of a clean slab, with the search for lower states, in the DFT code (64 atoms): 87 s on 16 vCPUs (AMD EPYC).", "PBEsol states of a free atom in the DFT code (1 atoms): 13 s on 8 vCPUs (AMD EPYC).", "PBEsol points that settle a minimum, and its search for lower states, in the DFT code, 2 runs (65 atoms): 211 to 327 s each on 16 vCPUs (AMD EPYC, Intel Xeon).", "PBEsol points that settle a saddle, and its search for lower states, in the DFT code, 3 runs (65 atoms): 315 to 364 s each on 16 vCPUs (AMD EPYC, Intel Xeon).", "RPBE relaxation of a bulk metal in the DFT code (1 atoms): 6 s on 8 vCPUs (AMD EPYC).", "RPBE relaxation of a clean slab, 2 runs (64 atoms): 28 to 67 s each on 16 vCPUs (AMD EPYC, Intel Xeon).", "RPBE single point of a clean slab, with the search for lower states, in the DFT code (64 atoms): 84 s on 16 vCPUs (AMD EPYC).", "RPBE states of a free atom in the DFT code (1 atoms): 13 s on 8 vCPUs (AMD EPYC).", "RPBE points that settle a minimum, and its search for lower states, in the DFT code, 4 runs (65 atoms): 206 to 372 s each on 16 vCPUs (AMD EPYC, Intel Xeon).", "RPBE points that settle a saddle, and its search for lower states, in the DFT code, 8 runs (65 atoms): 63 to 768 s each on 16 vCPUs (AMD EPYC, Intel Xeon).", "RPBE single points that steer the search in the DFT code, 8 runs (65 atoms): 33 to 174 s each on 16 vCPUs (AMD EPYC, AMD EPYC 9755, Intel Xeon)."]}